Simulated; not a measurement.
{"formula": "LiYIn2Cl6", "space_group": "P2_1/c", "property": "relaxed structure and formation energy", "method": {"name": "r²SCAN+rVV10", "program": "dft"}, "notes": ["A learned potential took the relaxation's first steps, and DFT finished it. No distortion of lower symmetry was looked for, except any that an order of spins or orbitals brings, so the crystal may be unstable against one.", "The hull is built from a list of measured and predicted phases of these elements, in the same method. Most of those were relaxed by a learned potential and then loosely by DFT, which in a few left the potential's cell as it was.", "In our tests the cohesive energies of 22 transition metals missed by 0.4 eV per atom on average, and a compound carries its elements' errors in proportion.", "A label such as Cl1 counts that element's sites, in the structure's order.", "Our list of phases has no other structure of this formula, so none was compared.", "The gap of a halide in r²SCAN+rVV10 is typically 25 to 35% too narrow, by our tests."], "values": {"formation_energy_eV_per_atom": -1.907, "energy_above_hull_meV_per_atom": 20, "cohesive_energy_eV_per_atom": 3.82, "band_gap_eV": 3.63, "gap_is_direct": false, "least_direct_gap_eV": 3.79, "density_g_per_cm3": 3.43, "volume_Å3_per_atom": 26.06, "magnetic_order": "none", "dimensions_of_bonding": 3, "is_polar": false, "nearest_neighbours_Å": {"Li–Cl": 2.55, "Y–Cl": 2.62, "In–Cl": 3.17}, "neighbours": {"Li": "6 Cl (4 at 2.55 and 2 at 2.56 Å) [LiCl₆ octahedron]", "Y": "6 Cl (4 at 2.62 and 2 at 2.63 Å) [YCl₆ octahedron]", "In": "8 Cl at 3.17 to 3.57 Å [2 more Cl at 3.96 to 4.02 Å]", "Cl1": "1 Li at 2.55 Å, 1 Y at 2.62 Å and 3 In (1 at 3.20, 1 at 3.37 and 1 at 3.57 Å)", "Cl2": "1 Li at 2.55 Å, 1 Y at 2.62 Å and 3 In (1 at 3.23, 1 at 3.44 and 1 at 3.52 Å)", "Cl3": "1 Li at 2.56 Å, 1 Y at 2.63 Å and 2 In at 3.17 and 3.24 Å"}, "lowest_mixture_of_other_formulas": [{"formula": "YIn2Cl5", "space_group": "Pnma", "share_of_atoms": 0.8, "formation_energy_eV_per_atom": -1.876, "structure_is_by_analogy": true}, {"formula": "LiCl", "space_group": "Fm-3m", "share_of_atoms": 0.2, "formation_energy_eV_per_atom": -2.126, "structure_is_from": "the Materials Project"}], "energy_above_that_mixture_meV_per_atom": 20}, "structure": {"cell": {"a": 7.088, "b": 7.192, "c": 12.426, "beta": 124.63}, "sites": [["Li", "2a", 0, 0, 0], ["Y", "2d", 0.5, 0, 0.5], ["In", "4e", 0.2413, 0.0481, 0.7471], ["Cl", "4e", 0.1693, 0.2069, 0.4712], ["Cl", "4e", 0.2641, 0.7005, 0.4708], ["Cl", "4e", 0.3083, 0.0067, 0.2466]], "relaxed_in": "r²SCAN+rVV10", "before_relaxation": {"source": "a calculated one from the Alexandria database", "space_group": "P2_1/c", "cell": {"a": 7.241, "b": 7.414, "c": 12.576, "beta": 124.93}, "sites": [["Li", "2a", 0, 0, 0], ["Y", "2d", 0.5, 0, 0.5], ["In", "4e", 0.2352, 0.0577, 0.7467], ["Cl", "4e", 0.171, 0.2076, 0.4651], ["Cl", "4e", 0.2573, 0.709, 0.4645], ["Cl", "4e", 0.3184, 0.0133, 0.2476]]}}, "notes_on_the_results": {"notes": ["Through its 6 Cl, Li shares faces with 2 In, edges with 4 In, and corners with 6 Y and 2 In. Through its 6 Cl, Y shares faces with 2 In, edges with 4 In, and corners with 6 Li and 2 In. Through its 8 Cl, In shares faces with 1 Li and 1 Y, edges with 2 Li, 2 Y and 4 In, and corners with 1 Li, 1 Y and 6 In.", "The formation energy is relative to bcc Li, hcp Y (ferromagnetic in r²SCAN+rVV10, unlike the real metal; the moments lower that metal by about 40 meV per Y atom), fcc In and Cl₂ molecules.", "No moments survive from a start with parallel spins.", "The band gap is indirect, from Γ to the zone-boundary point k = (0.5, 0, 0). The least direct gap lies at the zone-boundary point k = (0.5, 0.5, −0.5). Here k is in the reciprocal axes of the conventional cell."], "on_the_method": {"known_error": "On compounds with a large volume per atom in our tests, it missed measured formation enthalpies by 0.06 eV per atom and volumes by 1.7% on average. Its competing phases and elements may have used any of our builds. Put on one zero, their energies agreed within 0.13 meV per atom in nine of ten, but about one magnetic run in fifty ended in another state."}}, "run_times": {"relaxation_and_ground_state": ["The learned potential PET-MAD, first guess at the structure, which DFT may not use (20 atoms): 10 s on 4 vCPUs (AMD EPYC).", "r²SCAN+rVV10 single point (20 atoms, 24 k-points, spin-polarised): 10 s on 16 vCPUs (Intel Xeon).", "r²SCAN+rVV10 relaxation, 2 runs (20 atoms): 11 s (72 k-points, 2 steps) and 19 s (24 k-points, 7 steps) on 16 vCPUs (Intel Xeon).", "r²SCAN+rVV10 single point with band energies, 2 runs (20 atoms, 24 k-points): 10 s (bands at 26 k-points) and 13 s (bands at 53 k-points) on 16 vCPUs (Intel Xeon).", "Together these used 17 vCPU-minutes."]}}